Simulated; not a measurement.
{"formula": "SnIrS4", "space_group": "C2/m", "property": "Bader charges", "method": {"name": "r²SCAN+rVV10, with Bader's analysis of the density", "program": "our DFT code", "known_error": "In our tests on over 100 crystals, our DFT code's and VASP's mean charges of an element differed by 0.01 e in the median, and by about 0.3 e at most, in perchlorates, where our DFT code's match a calculation with all the electrons."}, "notes": ["Sites are numbered by element in the order of the structure's list, and are given only where an element's atoms differ by 0.05 e or more.", "A Bader charge is not an oxidation state: in a salt it's usually smaller, and in an alloy it also counts how the atoms share the space.", "Our own script averages the atoms' charges, and gives any maximum of the density on a bond between two like atoms of a non-metal or metalloid to those atoms.", "Electrons between the atoms, as in an electride, count as an atom's unless the density has a maximum there.", "The values leave out spin–orbit coupling."], "caution": "The crystal's structure or ground state is in some doubt; see the notes after the results.", "structure": {"cell": {"a": 11.03, "b": 3.579, "c": 6.31, "beta": 101.22}, "sites": [["Sn", "2a", 0, 0, 0], ["Ir", "2d", 0, 0.5, 0.5], ["S", "4i", 0.1174, 0, 0.3923], ["S", "4i", 0.3732, 0, 0.1543]], "relaxed_in": "r²SCAN+rVV10", "starting_structure": "a calculated one from the Alexandria database"}, "values": {"mean_charges_e": {"Sn": 1.58, "Ir": 0.67, "S": -0.56}, "charges_of_unlike_sites_e": {"S1": -0.48, "S2": -0.65}, "mean_basin_volumes_Å3": {"Sn": 15.0, "Ir": 15.3, "S": 23.0}}, "ground_state": {"method": "r²SCAN+rVV10", "program": "our DFT code", "energy_above_hull_meV_per_atom": 92, "magnetic_order": "ferromagnetic", "kind_of_order_is_decided_in_this_method": false}, "notes_on_the_results": {"notes": ["The remaining notes are on the crystal's structure and ground state.", "DFT often gives a metal weak moments that the real one lacks, so this one's may not be real.", "The moments vanish in a run with spin–orbit coupling, so the magnetic order that is given may exist only without it."]}, "run_times": {"this_property": ["Our DFT code, r²SCAN+rVV10 single point with Bader charges (6 atoms, 784 k-points, spin-polarised): 49 s on 16 vCPUs (Intel Xeon)."]}}